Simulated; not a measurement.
{"material": "amorphous Sn₀.₉Si₀.₁O₂ on 4H-SiC", "family": "amorphous insulators on GaN and silicon carbide", "design": {"channel": "4H-SiC", "host": "Sn", "guest": "Si", "share": 0.1, "nitrogen": 0}, "what": "one cell of amorphous Sn₀.₉Si₀.₁O₂", "formula": "Sn33O74Si4", "method": "Quenched from the melt with the learned potential PET-MAD, which also gave the vibrations, and relaxed with its cell in r²SCAN (our DFT code). The gap with vibrations is from one snapshot, so its difference from the gap at rest is noisy. A gap is at Γ. It passes over one filled level for every 20 anions, and up to as many empty ones that are spread over fewer than ten atoms. The optical permittivity is from r²SCAN in VASP.", "check_against_measurements": {"summary": "Barriers for holes were compared with 18 photoemission values from three groups, mostly of simple oxides on GaN. A change of insulator within one group's values was 0.63 eV off, against 1.03 eV for predicting no change, but among the metal oxides alone it was hardly better than predicting no change. Barriers for electrons failed the same check (1.6 eV off, no better than no change), and oxynitrides, the interface's own dipole and the other properties are unchecked.", "properties": {"barrier for holes": {"bar": "missed, with an error in a change of 0.63 eV, where 0.5 was allowed and predicting no change gives 1.03", "least_change_taken_as_resolved": "0.65 eV"}}, "failed": {"barrier for electrons": "an error in a change of 1.63 eV, against a bar of 0.50 and 1.60 for predicting no change"}}, "known_limit": "Against 12 measured cases on GaN and SiC, ten of this method's conduction edges were within about 0.8 eV, as often high as low. MgO's was about 3 eV too low, and that of an oxide of Al and Ti 1.5 eV too high. So a change in the barrier for electrons between insulators was no better than predicting none.", "caveats": ["By our own rule, a cell is partly crystallised if its cations' strongest Bragg peak is over half a perfect crystal's. Glassy ones have 0.15 to 0.4 of it, and some lie between.", "The hybrid's gaps of these glasses can miss those of real films by about 2 eV either way. Silica's is 9.9 eV against a measured 8.9 (Afanas'ev and Stesmans, 2000), and MgO's barriers on GaN are 2.3 eV for holes and 0.1 for electrons, against a measured 1.2 and 2.8 (Supardan and colleagues, 2019)."], "quench_ps": 14.4, "partly_crystallised": false, "density_g_cm3": 5.308, "optical_permittivity_zz": 3.658, "gap_ev": {"r2scan": 1.673, "hse06": 2.649, "dielectric_dependent_pbe0": 3.599, "dielectric_dependent_pbe0_with_vibrations": 3.226}, "cations": {"Si": {"anions_around": 4.0, "median_bond_angstrom": 1.623}, "Sn": {"anions_around": 5.455, "median_bond_angstrom": 2.057}}, "largest_force_left_ev_angstrom": 0.029, "structure_from_learned_potential": {"lattice_angstrom": [[11.809, 0.0, 0.0], [0.0, 11.809, 0.0], [0.0, 0.0, 11.809]], "sites_fractional": [["Sn", 0.719, 0.3047, 0.1007], ["O", 0.9882, 0.6389, 0.9432], ["O", 0.1726, 0.7053, 0.5635], ["Sn", 0.3908, 0.5387, 0.3742], ["Sn", 0.4635, 0.7804, 0.7922], ["Sn", 0.4554, 0.4058, 0.1666], ["O", 0.7588, 0.547, 0.6943], ["Sn", 0.1927, 0.2863, 0.2062], ["Sn", 0.9273, 0.1677, 0.149], ["O", 0.8125, 0.2646, 0.2524], ["Sn", 0.7568, 0.7064, 0.7715], ["O", 0.6114, 0.8188, 0.1759], ["O", 0.1346, 0.765, 0.7894], ["Sn", 0.2921, 0.2794, 0.9625], ["Sn", 0.6915, 0.0903, 0.9264], ["Sn", 0.5505, 0.783, 0.4931], ["O", 0.8221, 0.6638, 0.1585], ["O", 0.9437, 0.4211, 0.7864], ["Sn", 0.2132, 0.7519, 0.2086], ["O", 0.7697, 0.8529, 0.686], ["O", 0.2427, 0.888, 0.3044], ["O", 0.5897, 0.6703, 0.7392], ["O", 0.9775, 0.4986, 0.1351], ["Sn", 0.11, 0.3823, 0.7615], ["O", 0.0575, 0.707, 0.2976], ["O", 0.3032, 0.4068, 0.2482], ["Si", 0.2934, 0.9756, 0.9121], ["O", 0.8288, 0.8272, 0.3406], ["O", 0.2593, 0.3007, 0.7957], ["O", 0.0611, 0.8349, 0.1234], ["O", 0.1668, 0.9285, 0.9495], ["O", 0.6483, 0.0549, 0.3129], ["O", 0.0447, 0.0966, 0.058], ["O", 0.0943, 0.5099, 0.6423], ["Sn", 0.5333, 0.2937, 0.4946], ["Sn", 0.0886, 0.5225, 0.0108], ["O", 0.964, 0.8798, 0.5546], ["O", 0.1786, 0.6566, 0.0614], ["O", 0.1585, 0.3697, 0.0383], ["O", 0.5702, 0.2871, 0.1686], ["Sn", 0.1064, 0.6186, 0.4363], ["O", 0.304, 0.0649, 0.6383], ["O", 0.7649, 0.1229, 0.0906], ["O", 0.921, 0.6929, 0.7199], ["Sn", 0.9349, 0.3665, 0.359], ["Sn", 0.6061, 0.5545, 0.6112], ["O", 0.6195, 0.0299, 0.7905], ["O", 0.8198, 0.8713, 0.0985], ["O", 0.8818, 0.4077, 0.5348], ["O", 0.3873, 0.0018, 0.0029], ["Si", 0.371, 0.9267, 0.3332], ["O", 0.5701, 0.3952, 0.6219], ["O", 0.3676, 0.6517, 0.7427], ["Si", 0.3901, 0.0999, 0.54], ["O", 0.8479, 0.4971, 0.3062], ["O", 0.5173, 0.865, 0.6438], ["Sn", 0.6539, 0.9883, 0.6334], ["O", 0.295, 0.4775, 0.5046], ["O", 0.6171, 0.9841, 0.0363], ["O", 0.8785, 0.0411, 0.2606], ["O", 0.3467, 0.7752, 0.1107], ["O", 0.1346, 0.2752, 0.6163], ["O", 0.7557, 0.6631, 0.9284], ["Sn", 0.4681, 0.8852, 0.0888], ["O", 0.9179, 0.2157, 0.4458], ["O", 0.4923, 0.396, 0.3716], ["O", 0.6946, 0.2653, 0.4555], ["O", 0.2846, 0.1931, 0.1053], ["O", 0.6929, 0.6801, 0.518], ["Sn", 0.007, 0.8488, 0.7099], ["Sn", 0.8713, 0.2772, 0.8643], ["Sn", 0.7819, 0.1264, 0.3778], ["Sn", 0.1869, 0.1454, 0.7223], ["O", 0.5282, 0.1135, 0.5666], ["O", 0.7699, 0.2623, 0.7333], ["Sn", 0.8305, 0.7895, 0.5035], ["Sn", 0.2073, 0.6331, 0.712], ["O", 0.4447, 0.9744, 0.2299], ["Sn", 0.0834, 0.775, 0.9614], ["O", 0.4123, 0.3862, 0.0038], ["Sn", 0.2174, 0.3351, 0.4757], ["O", 0.9386, 0.6384, 0.4993], ["O", 0.2552, 0.1061, 0.8747], ["O", 0.6783, 0.8972, 0.4875], ["Sn", 0.6996, 0.7477, 0.0534], ["O", 0.0452, 0.2249, 0.8257], ["O", 0.7439, 0.4708, 0.1038], ["Sn", 0.9293, 0.7905, 0.2165], ["O", 0.4863, 0.6198, 0.5032], ["O", 0.5409, 0.7867, 0.9504], ["O", 0.8595, 0.0995, 0.8767], ["O", 0.1977, 0.2203, 0.362], ["O", 0.3414, 0.8917, 0.8158], ["O", 0.4338, 0.8126, 0.3843], ["O", 0.8907, 0.2988, 0.031], ["Sn", 0.8144, 0.2576, 0.5801], ["O", 0.2522, 0.6333, 0.3353], ["O", 0.472, 0.562, 0.2257], ["O", 0.072, 0.016, 0.7414], ["Sn", 0.0194, 0.0371, 0.9068], ["Sn", 0.921, 0.5363, 0.6404], ["Si", 0.8492, 0.5269, 0.1712], ["O", 0.3701, 0.2389, 0.5176], ["O", 0.7772, 0.0863, 0.5561], ["O", 0.1733, 0.5164, 0.8486], ["O", 0.0255, 0.2825, 0.2317], ["O", 0.0845, 0.4437, 0.4071], ["O", 0.6912, 0.2613, 0.9339], ["O", 0.9593, 0.8767, 0.8768], ["O", 0.37, 0.0227, 0.4323], ["Sn", 0.7127, 0.9771, 0.1825]]}, "structure_after_r2scan": {"lattice_angstrom": [[11.793, -0.016, 0.061], [-0.016, 11.798, 0.104], [0.061, 0.104, 11.725]], "sites_fractional": [["Sn", 0.7178, 0.3045, 0.1005], ["O", 0.9872, 0.6376, 0.9454], ["O", 0.1727, 0.7088, 0.5618], ["Sn", 0.3947, 0.5475, 0.3779], ["Sn", 0.4633, 0.7794, 0.7951], ["Sn", 0.4539, 0.4052, 0.1729], ["O", 0.7581, 0.5464, 0.6953], ["Sn", 0.1927, 0.2747, 0.2082], ["Sn", 0.9258, 0.1675, 0.1474], ["O", 0.8116, 0.2642, 0.2505], ["Sn", 0.7577, 0.704, 0.7734], ["O", 0.6088, 0.8166, 0.1801], ["O", 0.1358, 0.7653, 0.7878], ["Sn", 0.291, 0.2791, 0.9627], ["Sn", 0.6919, 0.0906, 0.9274], ["Sn", 0.5501, 0.7861, 0.4937], ["O", 0.8192, 0.6635, 0.1615], ["O", 0.9451, 0.422, 0.7863], ["Sn", 0.2114, 0.7531, 0.2071], ["O", 0.7674, 0.85, 0.6839], ["O", 0.2425, 0.8862, 0.3053], ["O", 0.5895, 0.6687, 0.7436], ["O", 0.9748, 0.497, 0.1408], ["Sn", 0.1118, 0.3837, 0.7588], ["O", 0.0561, 0.7076, 0.2979], ["O", 0.304, 0.3901, 0.2609], ["Si", 0.2939, 0.9756, 0.9103], ["O", 0.8274, 0.8287, 0.34], ["O", 0.2612, 0.3041, 0.7956], ["O", 0.0593, 0.8358, 0.1211], ["O", 0.1664, 0.9282, 0.9479], ["O", 0.6467, 0.0585, 0.3134], ["O", 0.0413, 0.0951, 0.0548], ["O", 0.0957, 0.5124, 0.6393], ["Sn", 0.5372, 0.2995, 0.4949], ["Sn", 0.0865, 0.5204, 0.0135], ["O", 0.9636, 0.8806, 0.552], ["O", 0.1765, 0.6542, 0.0636], ["O", 0.1592, 0.3685, 0.0407], ["O", 0.5696, 0.2879, 0.1734], ["Sn", 0.1063, 0.6188, 0.4373], ["O", 0.3073, 0.0715, 0.6378], ["O", 0.7638, 0.1223, 0.0909], ["O", 0.9219, 0.6921, 0.7202], ["Sn", 0.9379, 0.3674, 0.3565], ["Sn", 0.6055, 0.5566, 0.6142], ["O", 0.6233, 0.0273, 0.7923], ["O", 0.8177, 0.8724, 0.0981], ["O", 0.8883, 0.4057, 0.5365], ["O", 0.3903, 0.004, 0.9975], ["Si", 0.3708, 0.9247, 0.3333], ["O", 0.5668, 0.3978, 0.6249], ["O", 0.3673, 0.6516, 0.7457], ["Si", 0.3946, 0.1004, 0.5366], ["O", 0.841, 0.4937, 0.3101], ["O", 0.5163, 0.8651, 0.6444], ["Sn", 0.6529, 0.9884, 0.6331], ["O", 0.2977, 0.4764, 0.5056], ["O", 0.6168, 0.9839, 0.0391], ["O", 0.8783, 0.0404, 0.2621], ["O", 0.3412, 0.7813, 0.1035], ["O", 0.1398, 0.2791, 0.6136], ["O", 0.7571, 0.6647, 0.9327], ["Sn", 0.4677, 0.8875, 0.0885], ["O", 0.9203, 0.2148, 0.4426], ["O", 0.5025, 0.4098, 0.3742], ["O", 0.6977, 0.2675, 0.4582], ["O", 0.2797, 0.1841, 0.1023], ["O", 0.6913, 0.6803, 0.5156], ["Sn", 0.0094, 0.8487, 0.7071], ["Sn", 0.8724, 0.2772, 0.8628], ["Sn", 0.7816, 0.1278, 0.3775], ["Sn", 0.1882, 0.1484, 0.7203], ["O", 0.5311, 0.1137, 0.5672], ["O", 0.7711, 0.2637, 0.7324], ["Sn", 0.8291, 0.7908, 0.5046], ["Sn", 0.2082, 0.6339, 0.7108], ["O", 0.4437, 0.9762, 0.2288], ["Sn", 0.0835, 0.7732, 0.9603], ["O", 0.4108, 0.3833, 0.0096], ["Sn", 0.2219, 0.3361, 0.4665], ["O", 0.9377, 0.6394, 0.4988], ["O", 0.2551, 0.1063, 0.8723], ["O", 0.6774, 0.9001, 0.4855], ["Sn", 0.6973, 0.7495, 0.0554], ["O", 0.0454, 0.2254, 0.8229], ["O", 0.7414, 0.471, 0.1047], ["Sn", 0.9276, 0.789, 0.2159], ["O", 0.4834, 0.6239, 0.509], ["O", 0.5419, 0.7874, 0.9515], ["O", 0.8597, 0.0992, 0.8765], ["O", 0.1893, 0.2117, 0.3677], ["O", 0.3415, 0.8911, 0.8146], ["O", 0.4352, 0.8089, 0.381], ["O", 0.8909, 0.3008, 0.0286], ["Sn", 0.8207, 0.2545, 0.5796], ["O", 0.252, 0.6332, 0.3344], ["O", 0.4614, 0.5652, 0.2197], ["O", 0.0733, 0.0177, 0.7369], ["Sn", 0.0195, 0.0354, 0.9037], ["Sn", 0.9207, 0.5358, 0.6406], ["Si", 0.8451, 0.5263, 0.1743], ["O", 0.3763, 0.2383, 0.5035], ["O", 0.7801, 0.0844, 0.5571], ["O", 0.1718, 0.5163, 0.8482], ["O", 0.0256, 0.2793, 0.2299], ["O", 0.0869, 0.4451, 0.402], ["O", 0.6892, 0.2616, 0.9336], ["O", 0.9588, 0.8756, 0.8747], ["O", 0.3741, 0.0166, 0.4349], ["Sn", 0.7116, 0.9756, 0.1866]]}, "run_times": ["r²SCAN and HSE06 on the channel's crystal in our DFT code (8 atoms): 8 s on 16 vCPUs (Intel Xeon).", "melt, quench and vibrations of the glass with PET-MAD, 6 runs (111 atoms): 1,186 to 2,713 s each on 4 vCPUs (AMD EPYC, Intel Xeon).", "r²SCAN relaxation of the glass in our DFT code, 6 runs (111 atoms): 157 to 743 s each on 16 vCPUs (AMD EPYC, Intel Xeon).", "levels of the glass in our DFT code, once with HSE06 and twice with dielectric-dependent PBE0, 6 runs (111 atoms): 330 to 728 s each on 16 vCPUs (AMD EPYC, Intel Xeon).", "melt and quench of the insulator on the channel with PET-MAD, 10 runs (282 atoms): 537 to 2,251 s each on 16 vCPUs (AMD EPYC, Intel Xeon).", "r²SCAN relaxation of the stack in our DFT code, 10 runs (378 atoms): 231 to 531 s each on 16 vCPUs (Intel Xeon)."]}